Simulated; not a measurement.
{"material": "amorphous In₅₁Sn₃₆Ga₁₃ oxide", "family": "amorphous oxide semiconductors", "design": {"base": "In", "second": "Ga", "second_percent": 13, "third": "Sn", "third_percent": 36, "fourth": null, "fourth_percent": 0}, "nominal_atomic_percent": {"Ga": 4.85, "In": 19.03, "O": 62.69, "Sn": 13.43}, "method": "The learned potential PET-MAD-S 1.6 cooled 6 melts of about 100 atoms (starting temperature 3200 to 3900 K) at 70 to 87 K/ps, with its pressure corrected to DFT's, to 45% of their starting temperature, and then to 300 K in a few ps. r²SCAN+rVV10 then relaxed each glass's atoms and volume at 0 K. Springs kept the hot anions from pairing. So fast a quench leaves more disorder than a real glass has, and the composition may really crystallise or unmix. VASP then calculated the cells in r²SCAN+rVV10 at one k-point, without spin. A cell counts as relaxed if no force is over 0.15 eV/Å. A learned potential proposes how the ions follow a strain or a field, and directions in which it slides are pinned. That can leave one cell's modulus a fifth too high. The moduli are Voigt's averages, an upper bound. Neighbours are counted within 1.32 times the cation's usual distance to its three nearest anions, and their means are over the cations. The mean bond length averages each kind of bond's median. The formation energy is from the elements' crystals and molecules, whose runs had their own cutoff and k-meshes, with no correction. The electrons' responses are plain r²SCAN's. ε∞ is from our DFT code, by perturbation theory on a 3×3×3 mesh, with the cells as VASP had relaxed them. The ions' part of κ is VASP's, with Born charges from a finite field at one k-point. The spectrum is VASP's, of independent electrons on a 3×3×3 mesh, with the empty bands raised by HSE06's shift. Tauc's line is fitted where α is 30,000 to 200,000 per cm, and no gap is given where it ends well below the cells' lowest transitions. The index is at 633 nm, from our DFT code's ε∞, with that spectrum's dispersion.", "check_against_measurements": {"summary": "Against measurements on dense films and bulk glasses of oxides and oxynitrides, this method's mean error, and its root-mean-square error in a change, were: density 1% low and 5% (45 cases); Young's modulus 18% low and 21% (29 cases); index 1% high and 3% (34 cases); dielectric constant κ 3% low and 37% (76 cases); Tauc gap 13% low and 23% (31 cases, and 1 with no value). Over amorphous materials of all sorts, they were 1% high and 2% for 50 bond lengths, and 1% high and 13% for 53 coordination numbers. No formation energy or thermal conductivity was compared. Those cases had ε∞ from VASP's finite field at one k-point, so the index and κ with our DFT code's ε∞ haven't been compared with measurements.", "properties": {"density": {"bar": "met", "least_change_taken_as_resolved": "12%"}, "Young's modulus": {"bar": "missed, with an error in a change of 21% (23% among films), against a bar of 11% and 64% for predicting no change", "least_change_taken_as_resolved": "26%"}, "refractive index": {"bar": "missed, with an error in a change of 4.1% among films, against a bar of 3.5% and 19% for predicting no change", "least_change_taken_as_resolved": "7%"}, "dielectric constant κ": {"bar": "missed, with an error in a change of 37% (45% among films), against a bar of 15% and 90% for predicting no change", "least_change_taken_as_resolved": "57%"}, "mean bond length": {"bar": "missed, with an error in a change of 2.7% among films, against a bar of 2% and 22% for predicting no change", "least_change_taken_as_resolved": "4%"}, "mean coordination number": {"bar": "missed, with an error in a change of 13% (15% among films), against a bar of 10% and 69% for predicting no change", "least_change_taken_as_resolved": "17%"}}}, "density_g_per_cm3": {"mean": 6.541, "standard_error": 0.037, "cells": 6}, "youngs_modulus_gpa": {"mean": 117.378, "standard_error": 4.038, "cells": 6}, "refractive_index": {"mean": 2.126, "standard_error": 0.006, "cells": 4}, "static_dielectric_constant": {"mean": 15.302, "standard_error": 0.691, "cells": 4}, "mean_coordination": {"mean": 5.596, "standard_error": 0.06, "cells": 6}, "mean_bond_length_angstrom": {"mean": 2.093, "standard_error": 0.005, "cells": 6}, "formation_energy_ev_per_atom": {"mean": -1.803, "standard_error": 0.005, "cells": 6}, "reuss_lower_bound_on_youngs_modulus_gpa": 107.613, "neighbours": {"Ga": {"O": {"number": 4.759, "median_distance_angstrom": 1.902}}, "In": {"O": {"number": 5.696, "median_distance_angstrom": 2.159}}, "O": {"Ga": {"number": 0.365, "median_distance_angstrom": 1.902}, "In": {"number": 1.733, "median_distance_angstrom": 2.159}, "Sn": {"number": 1.233, "median_distance_angstrom": 2.057}}, "Sn": {"O": {"number": 5.753, "median_distance_angstrom": 2.057}}}, "notes_on_the_results": {"remarks": ["HSE06's highest filled and lowest empty levels at Γ, which may be a defect's, lie 2.35, 2.16, 2.39, 2.02 eV apart in the cells. It puts the six levels on each side of the gap 1.10 eV further apart, on average, than r²SCAN does.", "No Tauc gap is given, since the fitted line ends below the cells' lowest transitions.", "The cells' own indices are 2.116, 2.136, 2.116, 2.138, and those cells' mean density is 6.539 g/cm³."]}, "run_times": ["r²SCAN response to a field in our DFT code, 4 runs (99 to 102 atoms): 28 to 36 s each on one H100."]}